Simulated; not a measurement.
{"step": "TiCp(NH)* → Ti(Cp)* + NH*", "abbreviations": {"Cp": "cyclopentadienyl, C5H5"}, "face": "TiN(100)", "about": "Part of a network of reactions for the thermal atomic layer deposition of TiN on itself. The slab was cut from the crystal at rev-vdW-DF2's lattice (a = 4.230 Å), and is 6.4 Å thick, with its lowest 50% of atoms held and N and Ti outermost. In rev-vdW-DF2 it had the lowest surface energy of 6 endings with the film's own formula, of 6 low-index faces that aren't polar, each in its smallest cell. In rev-vdW-DF2's tests of this slab with Cl, CO and an adatom, a finer k-mesh than the energies' moved an energy of adsorption by up to 0.03 eV (1.4%), a wider cell (where the site was the same) by 0.010 eV (0.5%), and more held layers by 0.12 eV (6.2%), where the percentages are of those energies' mean size. Its low work function can bring the program's warning of density in the vacuum, but 7.5 Å more vacuum moved the energies of NH₃, NH₂ and Br by under 0.001 eV (0.1% of their binding). Vibrations are taken on a rigid slab, so by the reduced mass the stretch of a bond to one of its N, other than H's, can be a quarter or more too low.", "method": "Plane-wave PAW DFT in our DFT code. rev-vdW-DF2 made the structures and vibrations, from starts that learned potentials proposed, and r²SCAN+rVV10, optB88-vdW and RPBE are single points on those structures. optB88-vdW is close kin to rev-vdW-DF2, so their agreement shows little, and RPBE has no dispersion, so it binds large fragments too weakly. A star marks what is adsorbed. Each fragment is alone in its cell on a clean face, where a film that grows is crowded and rough. Energies are electronic, with no zero-point energy unless they say so. The slab is Ti48N48, with its lowest 48 atoms held, in a cell of 1.07 nm² by 25 Å, with a dipole correction. Its k-mesh is 2×2 shifted for structures and 3×3 for energies, which are extrapolated from a Gaussian smearing of 0.2 eV. Each energy had a search for lower electronic states. rev-vdW-DF2's also tested for a magnet, and the other methods have spin only where it found one. Wavenumbers are with the slab held still, so by the reduced mass the stretch of a bond to one of its atoms is too low, by up to about half where that atom is much the lighter. Reactants and products are each at their lowest found, and apart, from runs that aren't among those timed here. Atoms count as bonded within 1.22 times the sum of their covalent radii plus 0.1 Å, and hollows of different stacking aren't told apart.", "search": "The learned potential PET-MAD began 18 scans and 40 guesses with the bonds half made, and refined the lowest, which it also tried at 24 other places. Another learned potential climbed from 32 copies of the lowest tops. DFT tried 4 of the lowest paths, and a lower one may exist. Moves between sites and conformers are taken to be faster than the step. One calculator jumped between all these structures, which is the likely cause of any warning on its trajectory's energy.", "known_errors": ["Against 15 barriers of small molecules on Ru, Rh, Ir and NiAl, derived from measurements (three are those of functionals that match molecular beams, one of them RPBE), the mean absolute error was 0.41 eV (46% of the mean size) in rev-vdW-DF2, 0.50 (55%) in r²SCAN+rVV10, 0.35 (39%) in optB88-vdW and 0.16 (18%) in RPBE. On average rev-vdW-DF2 put the 7 from the gas 0.56 eV (77%) too low, the 5 splittings on the surface 0.29 eV (31%) too low and the 3 recombinations 0.28 eV (22%) too high. In rev-vdW-DF2, 29 differences between them of over 0.2 eV (0.87 on average) were 58% off, and 86% had the right sign. So rev-vdW-DF2 missed our pass mark (0.2 eV and 25%, with differences under 50% off and 85% right in sign). RPBE met it. Trends between faces are barely tested. No measured case had a halogen, a precursor or a large ligand, or was on Mo or a silicide.", "In all 26 whole reactions that were checked against tabulated enthalpies (of metal halides, carbonyls and RuO₄), all four methods put the way from the gaseous precursor to the film too far uphill, by a mean 1.6 to 1.9 eV a molecule (47% to 57% of the mean size). Their spread doesn't show this error, and how it's shared among the steps is unknown.", "A random 162 steps were searched again on PET-MAD alone, about three times as hard and from another seed. In rev-vdW-DF2 its top was over 0.1 eV lower (about 14% of a typical barrier) in 24, and that much higher in 11. Only 10 of the lower ones were converged saddles that lead to the products, and those were at most 0.5 eV lower.", "As a test of the program alone, VASP made r²SCAN+rVV10 single points on the same structures for 1099 steps of smaller fragments without spin. Its barriers differed from our DFT code's by a mean 0.004 eV (0.6% of their mean size), and by at most 0.03."], "outcome": "The top is a saddle that was converged on DFT's forces, with a negative curvature along its mode. DFT relaxations from its two sides gave the structures before and after it. Those could stop at 0.05 eV/Å, so either may be a shelf and no true minimum.", "top_above_the_reactants_eV": {"rev-vdW-DF2": 2.5, "r²SCAN+rVV10": 2.5, "optB88-vdW": 2.43, "RPBE": 2.21, "range": "0.29 eV, 12% of their mean size (0.07 eV without RPBE)"}, "reaction_energy_eV": {"rev-vdW-DF2": 2.29, "r²SCAN+rVV10": 2.23, "optB88-vdW": 2.21, "RPBE": 1.82, "range": "0.47 eV, 22% of their mean size (0.08 eV without RPBE)", "signs": "agree"}, "rates": {"about": "By transition-state theory, at kT/h over the highest in free energy of the top and the two sides, with no tunnelling, diffusion or count of equivalent paths. Where two fragments meet, a constant is per site, and is to be multiplied by both coverages. The adsorbate's atoms vibrate harmonically on a rigid slab, with imaginary modes and those under 50 cm⁻¹ raised to that, which understates the entropy of what is loosely bound.", "°C": [200, 300, 400], "forward": {"rev-vdW-DF2_zero_point_change_to_the_top_eV": -0.02, "rev-vdW-DF2_prefactor_over_the_top_at_300_°C_per_s": "7.9e+12", "log10_rate_constant_per_s": {"rev-vdW-DF2": [-13.6, -8.9, -5.7], "r²SCAN+rVV10": [-13.5, -8.9, -5.6], "optB88-vdW": [-12.7, -8.2, -5.1], "RPBE": [-10.4, -6.3, -3.4], "range": [3.2, 2.6, 2.3], "range_without_RPBE": [0.9, 0.7, 0.6]}}, "backward": {"rev-vdW-DF2_zero_point_change_to_the_top_eV": -0.01, "rev-vdW-DF2_prefactor_over_the_top_at_300_°C_per_s": "1.6e+12", "log10_rate_constant_per_s": {"rev-vdW-DF2": [9.9, 10.3, 10.6], "r²SCAN+rVV10": [9.3, 9.8, 10.2], "optB88-vdW": [9.9, 10.3, 10.6], "RPBE": [8.2, 8.9, 9.4], "range": [1.7, 1.4, 1.2], "range_without_RPBE": [0.6, 0.5, 0.4]}}}, "in_rev-vdW-DF2": {"apart": {"TiCp(NH)*": "Ti to 1 N and 4 Ti; N to 1 Ti", "Ti(Cp)*": "Ti to 1 N and 4 Ti", "NH*": "N to 1 Ti"}, "along_the_path": {"before": {"eV_against_the_top_on_the_structures_mesh": -2.55, "parting_Ti1–N12_Å": 1.84, "bonded": "Ti to 1 N and 4 Ti; N to 1 Ti"}, "top": {"eV_against_the_top_on_the_structures_mesh": 0.0, "parting_Ti1–N12_Å": 4.16, "bonded": "Ti to 1 N and 3 Ti; N to 1 Ti"}, "after": {"eV_against_the_top_on_the_structures_mesh": -0.19, "parting_Ti1–N12_Å": 4.73, "bonded": "Ti to 1 N and 4 Ti; N to 1 Ti"}}, "at_the_top": {"bonds_to_the_slab_Å": {"Ti1–N(s)": [1.97], "Ti1–Ti(s)": [2.65, 2.68, 3.4], "N12–Ti(s)": [1.72]}, "own_bonds_Å": {"Ti1–C2": 2.34, "Ti1–C4": 2.34, "C2–C4": 1.42, "Ti1–C6": 2.36, "C4–C6": 1.43, "Ti1–C8": 2.37, "C6–C8": 1.42, "Ti1–C10": 2.36, "C2–C10": 1.42, "C8–C10": 1.42}, "bader_charge_e": -0.22, "bader_charges_e": {"Ti1": 1.2, "C2": -0.17, "C4": -0.18, "C6": -0.16, "C8": -0.14, "C10": -0.16, "N12": -1.18}, "work_function_eV": {"clean": 3.17, "with_it": 3.67}, "d_band_centre_of_the_bonded_atoms_when_clean_eV": 0.79, "moment_of_the_cell_μB": 1.69, "largest_move_of_a_slab_atom_Å": 0.64, "wavenumbers_cm-1": "18 44 57 62 144 162 166 191 298 336 397 470 485 595 598 755 763 767 774 825 828 852 871 996 998 1046 1048 1109 1241 1344 1347 1412 1415 3118 3125 3134 3141 3152 3457", "structure_Å": "Ti1 0.00 0.00 1.82; C2 -0.78 -0.16 4.01; H3 -1.84 -0.32 4.21; C4 -0.14 1.11 3.87; H5 -0.62 2.08 3.95; C6 1.25 0.87 3.62; H7 2.01 1.63 3.48; C8 1.45 -0.54 3.61; H9 2.38 -1.06 3.39; C10 0.20 -1.17 3.85; H11 0.04 -2.25 3.88; N12 2.28 -3.46 2.20; H13 2.36 -3.64 3.20; Ti(s) -1.14 2.55 -0.12; Ti(s) 1.48 0.96 -0.15; Ti(s) -0.34 -1.79 -0.15; N(s) -0.70 0.41 0.02; Ti(s) 2.20 -3.32 0.48"}}, "doubts": ["Some of these results are doubtful; see the notes after them."], "notes_on_the_results": {"doubts": ["On a rigid slab the saddle has no imaginary mode, so its lowest one is left out of the rates."]}, "run_times": ["a search for a fragment's poses with the learned potential PET-MAD (109 atoms): 591 s on 16 vCPUs (AMD EPYC).", "a search for a step's saddles with the learned potential PET-MAD (109 atoms): 1,754 s on 16 vCPUs (AMD EPYC).", "rev-vdW-DF2 search for a saddle and its ends in our DFT code, with the learned potential PET-MAD choosing the steps, 2 runs (109 atoms): 2,135 to 3,443 s each on 16 vCPUs (AMD EPYC, Intel Xeon).", "rev-vdW-DF2 relaxation of a slab in our DFT code (96 atoms): 72 s on 16 vCPUs (Intel Xeon).", "rev-vdW-DF2 single point on a slab in our DFT code, with a search for lower electronic states, 2 runs (96 atoms): 53 to 339 s each on 16 vCPUs (AMD EPYC, Intel Xeon).", "r²SCAN+rVV10 single point on a slab in our DFT code, with a search for lower electronic states (96 atoms): 141 s on 16 vCPUs (AMD EPYC).", "optB88-vdW single point on a slab in our DFT code, with a search for lower electronic states (96 atoms): 53 s on 16 vCPUs (AMD EPYC).", "RPBE single point on a slab in our DFT code, with a search for lower electronic states (96 atoms): 125 s on 16 vCPUs (Intel Xeon).", "searches for saddles and their ends with a learned potential, and not DFT (109 atoms): 33 s on one shared H100.", "rev-vdW-DF2 single point on a slab in our DFT code, with a search for lower electronic states (109 atoms): 335 s on 32 vCPUs (Intel Xeon).", "r²SCAN+rVV10 single point on a slab in our DFT code, with a search for lower electronic states (109 atoms): 578 s on 32 vCPUs (Intel Xeon).", "optB88-vdW single point on a slab in our DFT code, with a search for lower electronic states (109 atoms): 594 s on 32 vCPUs (Intel Xeon).", "RPBE single point on a slab in our DFT code, with a search for lower electronic states (109 atoms): 648 s on 32 vCPUs (Intel Xeon).", "rev-vdW-DF2 force constants of an adsorbate by finite differences in our DFT code, 3 runs (109 atoms): 720 to 1,997 s each on 16 vCPUs (AMD EPYC, Intel Xeon)."]}